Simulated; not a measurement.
{"formula": "TlCeAgS3", "space_group": "Cmcm", "property": "refractive index and optical absorption", "method": {"name": "r²SCAN+rVV10 by independent particles, moved to HSE06's gap, without excitons, local fields, phonons or spin–orbit coupling", "program": "dft", "known_error": "In our tests on 54 crystals with direct gaps over 1.2 eV, it missed the refractive index measured below the gap by 3% on average, while Abbe numbers were about a quarter too high, and absorption near the edge was often only half the measured."}, "notes": ["The onsets share the error of HSE06's gap. In our three tests on gaps that end in an empty f level, HSE06 without spin–orbit coupling lay 0 to 1.1 eV above the measured optical gap.", "Coordinates of k are in the reciprocal axes of the conventional cell.", "The remaining notes are on the crystal's structure and ground state.", "r²SCAN leaves the 4f electron of trivalent Ce at the Fermi level, which can make an insulator a metal. A partly filled 4f shell has several states in r²SCAN, and a calculation can end in one that is up to 0.1 eV per atom above the lowest.", "r²SCAN+rVV10 puts Cu's and Ag's filled d levels too high, so such a compound's gap is typically 0.6 to 1.1 eV too narrow, and can close.", "With spin–orbit coupling a gap in r²SCAN+rVV10 is usually too narrow, so it needn't be nearer the real one than the gap without."], "caution": "Some of these results are doubtful; see the notes after them.", "values": {"refractive_index_at_long_wavelengths": 2.87, "electronic_permittivity": 8.21, "refractive_index_at_589_nm": 3.45, "refractive_index_at_589_nm_by_polarisation": {"along a": 3.51, "along b": 3.3, "along c": 3.53}, "birefringence_at_long_wavelengths": 0.206, "birefringence_at_589_nm": 0.232, "abbe_number": null, "onset_of_direct_absorption_at_1_per_μm_eV": 1.7, "onset_above_band_gap_eV": 0.34, "onset_of_direct_absorption_at_10_per_μm_eV": 2.03, "direct_absorption_at_589_nm_per_μm": 12, "efficiency_of_an_ideal_solar_cell_0.5_μm_thick_by_direct_absorption_percent": 22.9}, "structure": {"cell": {"a": 4.116, "b": 13.442, "c": 10.608}, "sites": [["Tl", "4c", 0, 0.2655, 0.25], ["Ag", "4c", 0, 0.5576, 0.25], ["Ce", "4a", 0, 0, 0], ["S", "4c", 0, 0.9399, 0.25], ["S", "8f", 0, 0.3685, 0.5368]], "relaxed_in": "r²SCAN+rVV10", "starting_structure": "a guess, made by putting other elements into another crystal's structure, and relaxing or resizing it with learned potentials"}, "ground_state": {"method": "r²SCAN+rVV10", "program": "dft", "energy_above_hull_meV_per_atom": 0, "magnetic_order": "none"}, "notes_on_the_results": {"notes": ["Every transition is moved up by 0.81 eV, which makes the least direct gap 1.54 eV, as in HSE06. The band gap in HSE06 is 1.36 eV, and without phonons nothing is absorbed between the two.", "The transition across r²SCAN+rVV10's least direct gap, at a point near k = (0, 0.22, 0), is weak: its Kane energy 2|p|²/m is 0.02 eV, as a mean over polarisations (0.00 along a, 0.02 along b and 0.04 along c). That is summed over the 2 transitions within about 0.03 eV of the lowest. No transition at that point up to 3.0 eV higher has a mean Kane energy of 1 eV.", "Some polarisation reaches 1 per μm at 1.65 eV, and at 1.84 eV all of them do, a spread of 0.20 eV. By axis, it is first reached at 1.69 eV along a, 1.84 eV along b and 1.65 eV along c.", "Up to 9 eV, the mean ε₂, smoothed by 0.1 eV, has peaks of 6.5 at 2.5 eV, 5.0 at 3.3 eV and 12 at 5.0 eV.", "Light of 589 nm lies above the direct gap, so the index there is the real part of a complex one, which we haven't tested and which can change fast with the wavelength. The mean index doesn't rise from 656 nm to 486, where it is 3.48 and 3.07, so it has no Abbe number.", "Sunlight (AM1.5G) offers 34.4 mA/cm² above the band gap of 1.36 eV, of which a film 500 nm thick on a mirror, with no reflection at its front, absorbs 23.6 by direct transitions. With only the radiative loss of a perfect absorber with that gap, a film's efficiency would be 22.9%. That is as uncertain as the absorption near the edge.", "The shift exceeds the gap that it corrects, so the strength of the absorption near the edge is uncertain. If p, d or f levels of Tl form a band edge, spin–orbit coupling mixes them, which can brighten a weak or forbidden transition, though not one that parity forbids, and can shrink the spread between polarisations. r²SCAN+rVV10 misplaces the f levels of Ce, so the transitions from or to them are unreliable.", "Spin–orbit coupling, which is left out, narrows the least direct gap by 0.13 eV, and may move the onsets by as much.", "The remaining notes are on the crystal's structure and ground state.", "Its Ce comes out tetravalent, with no moment, which is doubtful in a compound without N, O, F or Cl: in our tests Ce was trivalent in all 30 such compounds that had a gap and a measured structure, though most of their formulas ask for that. So the real crystal, if it exists, may have moments on Ce, and then a narrower gap or none, whatever the method's usual error."]}, "run_times": {"this_property": ["HSE06 single point with band energies (12 atoms, 81 k-points, bands at 9 k-points): 3.0 min on 16 vCPUs (AMD EPYC).", "r²SCAN+rVV10 single point with independent-particle optics (12 atoms, 108 k-points, 140 bands, k·p interpolation between the k-points): 2.3 min on 4 vCPUs (Intel Xeon).", "r²SCAN+rVV10 single point with independent-particle optics (12 atoms, 108 k-points, 1 k-point for the optics, 43 empty bands): 76 s on 4 vCPUs (Intel Xeon).", "Together these used 62 vCPU-minutes."]}}